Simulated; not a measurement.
{"formula": "Pd8Bi4S", "space_group": "Pmm2", "property": "optical response and colour of a metal", "method": {"name": "r²SCAN", "program": "dft", "known_error": "In our tests on 21 metals, its reflectance near 633 nm missed the measured one by 4 percentage points in the median, but by 19 to 28 in copper, TiN and AuAl₂, and in an earlier test by 38 in VN."}, "notes": ["The spectrum is that of independent particles, without local fields or spin–orbit coupling. The free electrons' damping isn't calculated, but taken as 0.1 eV. The transitions between bands are smeared by 0.1 eV, and their lifetimes, which would smooth peaks and dips, are left out.", "A reflectance is a flat surface's at normal incidence, and the colour is that of its mirror reflection in daylight. They and ε are means over polarisations. The film is free-standing and has that mean ε, and the sunlight is AM1.5G. The sphere is far smaller than the wavelength, and a value for a range is a mean over photon energy.", "The lowest plasmon is taken as the first energy at which ε₁ rises through zero with an ε₂ under 2, or under 5 if that zero is sharp. The strongest peak of energy loss can lie far higher. Over 8 eV ε₁ often grazes zero, so the plasmon can be many eV wide, and another zero could have counted. Its energy hasn't been tested against measurement."], "values": {"unscreened_plasma_energy_of_free_electrons_eV": 3.49, "least_unscreened_plasma_energy_over_polarisations_eV": 1.79, "polarisation_of_plasmon_and_onset": "along b", "lowest_plasmon_eV": 13.91, "interband_onset_eV": null, "reflectance_percent": {"450 nm": 55, "550 nm": 59, "633 nm": 61, "650 nm": 61}, "permittivity_at_633_nm": {"ε1": -6.2, "ε2": 21}, "interband_ε2": {"0.5 eV": 96, "0.75 eV": 65, "1 eV": 48, "1.25 eV": 36, "1.5 eV": 27, "2 eV": 21, "3 eV": 13, "5 eV": 6.6}, "plasmonic_quality_−ε1/ε2_at_633_nm": 0.29, "colour_CIELAB": {"L*": 81, "a*": 0, "b*": 4, "C*": 4}, "sunlight_absorbed_by_an_opaque_piece_percent": 36, "daylight_through_a_10_nm_film_percent": 23, "width_of_hyperbolic_range_eV": 0.0, "absorption_of_a_small_sphere_in_water_um2_per_um3": {"400 to 700 nm": 16, "700 to 1350 nm": 4.4}, "mean_interband_ε2_from_800_to_2500_nm": 51}, "structure": {"cell": {"a": 3.729, "b": 4.408, "c": 15.038}, "sites": [["Pd", "1a", 0, 0, 0], ["Pd", "1a", 0, 0, 0.3058], ["Pd", "1b", 0, 0.5, 0.1215], ["Pd", "1b", 0, 0.5, 0.7785], ["Pd", "1c", 0.5, 0, 0.4555], ["Pd", "1c", 0.5, 0, 0.7424], ["Pd", "1d", 0.5, 0.5, 0.275], ["Pd", "1d", 0.5, 0.5, 0.613], ["Bi", "1a", 0, 0, 0.6049], ["Bi", "1b", 0, 0.5, 0.4184], ["Bi", "1c", 0.5, 0, 0.1605], ["Bi", "1d", 0.5, 0.5, 0.9691], ["S", "1a", 0, 0, 0.8407]], "relaxed_in": "r²SCAN", "starting_structure": "a calculated one from the Alexandria database"}, "ground_state": {"method": "r²SCAN", "program": "dft", "energy_above_hull_meV_per_atom": 105, "magnetic_order": "none"}, "notes_on_the_results": {"notes": ["The free electrons' plasma energy is 3.49 eV (3.8 along a, 4.4 along b and 1.8 along c). The plasmon is given for light polarised along b, where the crystal conducts best. With the transitions between bands, the lowest plasmon lies at 13.91 eV, where that polarisation's ε₁ rises through zero and ε₂, with the free electrons' part, is 1.7.", "For light polarised along b, the ε₂ of the transitions between bands is already over 1 at 0.3 eV, the lowest energy that is looked at, so no onset is given. A clear window, in which it stays under 1 just above the plasmon, is looked for only where the plasmon lies under 5 eV.", "At 633 nm, depending on the polarisation, it reflects 63% along a, 61% along b and 58% along c, a contrast of 6 points by the unrounded values.", "The absorption of a small sphere of it in water has no strong, clear peak between 0.5 and 5 eV, but rises to 78 μm² per μm³ by 5 eV. The sphere's plasmon needs ε₁ near −3.5 and a small ε₂.", "From 0.3 eV, the lowest energy that is looked at, to 0.76 eV, ε₁ is negative for one polarisation and positive for another. But to count as hyperbolic it has to be larger in size than ε₂ in both, and no such range is 0.05 eV wide. Within that stretch it comes nearest at 0.30 eV, where ε is −123 + 240i along a, −144 + 214i along b and 52 + 158i along c."]}, "run_times": {"this_property": ["r²SCAN single point with independent-particle optics (13 atoms, 224 k-points, 112-point k-mesh for the optics, 221 bands, k·p interpolation between the k-points): 4.5 min on 4 vCPUs (Intel Xeon)."]}}